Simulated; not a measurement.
{"material": "amorphous BLaO₃ on GaN", "family": "amorphous insulators on GaN and silicon carbide", "design": {"channel": "GaN", "host": "La", "guest": "B", "share": 0.5, "nitrogen": 0}, "what": "one periodic stack of amorphous BLaO₃ and GaN(0001), with two interfaces", "formula": "Ga120La23B23H18N120O78", "method": "Quenched from the melt with the learned potential PET-MAD, and partly relaxed in r²SCAN with the channel's inner planes held. The barriers use this stack's line-up, HSE06 edges for the channel, and dielectric-dependent PBE0 edges for the vibrating glass. The channel is two mirrored halves, whose backs are capped with hydrogen and face each other across a gap.", "check_against_measurements": {"summary": "Barriers for holes were compared with 18 photoemission values from three groups, mostly of simple oxides on GaN. A change of insulator within one group's values was 0.63 eV off, against 1.03 eV for predicting no change, but among the metal oxides alone it was hardly better than predicting no change. Barriers for electrons failed the same check (1.6 eV off, no better than no change), and oxynitrides, the interface's own dipole and the other properties are unchecked.", "properties": {"barrier for holes": {"bar": "missed, with an error in a change of 0.63 eV, where 0.5 was allowed and predicting no change gives 1.03", "least_change_taken_as_resolved": "0.65 eV"}}, "failed": {"barrier for electrons": "an error in a change of 1.63 eV, against a bar of 0.50 and 1.60 for predicting no change"}}, "known_limit": "Against 12 measured cases on GaN and SiC, ten of this method's conduction edges were within about 0.8 eV, as often high as low. MgO's was about 3 eV too low, and that of an oxide of Al and Ti 1.5 eV too high. So a change in the barrier for electrons between insulators was no better than predicting none.", "caveats": ["By our own rule, a cell is partly crystallised if its cations' strongest Bragg peak is over half a perfect crystal's. Glassy ones have 0.15 to 0.4 of it, and some lie between.", "The hybrid's gaps of these glasses can miss those of real films by about 2 eV either way. Silica's is 9.9 eV against a measured 8.9 (Afanas'ev and Stesmans, 2000), and MgO's barriers on GaN are 2.3 eV for holes and 0.1 for electrons, against a measured 1.2 and 2.8 (Supardan and colleagues, 2019)."], "against_photoemission": "This very pair wasn't compared. In the check's La₂O₃ on GaN, the barrier for holes is 0.97 eV below one group's measured value. This design may miss by another amount.", "quench_ps": 14.1, "partly_crystallised": false, "strongest_bragg_peak_of_the_cations": 0.17, "barriers_ev": {"electrons": 2.266, "holes": 1.352}, "r2scan_gap_at_one_k_point_ev": 2.421, "largest_force_left_ev_angstrom": 0.109, "structure_from_learned_potential": {"lattice_angstrom": [[9.567, 5.524, 0.0], [-9.567, 5.524, 0.0], [0.0, 0.0, 47.018]], "sites_fractional": [["Ga", 0.9999, 0.4988, 0.596], ["Ga", 0.1633, 0.835, 0.5995], ["Ga", 0.9992, 0.0013, 0.5962], ["Ga", 0.1698, 0.3306, 0.5965], ["Ga", 0.3365, 0.671, 0.5953], ["Ga", 0.3404, 0.1662, 0.5968], ["Ga", 0.5046, 0.504, 0.5963], ["Ga", 0.6666, 0.8326, 0.5975], ["Ga", 0.4966, 0.9928, 0.5937], ["Ga", 0.6683, 0.3332, 0.596], ["Ga", 0.8282, 0.666, 0.5983], ["Ga", 0.8338, 0.1656, 0.595], ["N", 0.1653, 0.6673, 0.5844], ["N", 0.3304, 0.996, 0.5829], ["N", 0.1723, 0.1659, 0.5831], ["N", 0.3354, 0.5021, 0.5838], ["N", 0.5015, 0.8307, 0.5815], ["N", 0.5037, 0.3351, 0.5833], ["N", 0.6684, 0.6692, 0.5824], ["N", 0.8322, 0.0005, 0.5825], ["N", 0.6641, 0.1641, 0.5829], ["N", 0.8342, 0.5015, 0.5836], ["N", 0.9958, 0.8308, 0.5842], ["N", 0.0029, 0.3331, 0.5829], ["Ga", 0.1664, 0.6675, 0.542], ["Ga", 0.3319, 0.9991, 0.5415], ["Ga", 0.1674, 0.1663, 0.5416], ["Ga", 0.3339, 0.5003, 0.5417], ["Ga", 0.5009, 0.8327, 0.5407], ["Ga", 0.5003, 0.3334, 0.5415], ["Ga", 0.6675, 0.6675, 0.5415], ["Ga", 0.8329, 0.9995, 0.5413], ["Ga", 0.6664, 0.1665, 0.5411], ["Ga", 0.8334, 0.501, 0.5416], ["Ga", 0.9993, 0.8326, 0.5423], ["Ga", 0.0007, 0.3334, 0.5413], ["N", 0.0, 0.5, 0.5279], ["N", 0.1667, 0.8333, 0.5279], ["N", 0.0, 0.0, 0.5279], ["N", 0.1667, 0.3333, 0.5279], ["N", 0.3333, 0.6667, 0.5279], ["N", 0.3333, 0.1667, 0.5279], ["N", 0.5, 0.5, 0.5279], ["N", 0.6667, 0.8333, 0.5279], ["N", 0.5, 0.0, 0.5279], ["N", 0.6667, 0.3333, 0.5279], ["N", 0.8333, 0.6667, 0.5279], ["N", 0.8333, 0.1667, 0.5279], ["Ga", 0.0, 0.5, 0.4863], ["Ga", 0.1667, 0.8333, 0.4863], ["Ga", 0.0, 0.0, 0.4863], ["Ga", 0.1667, 0.3333, 0.4863], ["Ga", 0.3333, 0.6667, 0.4863], ["Ga", 0.3333, 0.1667, 0.4863], ["Ga", 0.5, 0.5, 0.4863], ["Ga", 0.6667, 0.8333, 0.4863], ["Ga", 0.5, 0.0, 0.4863], ["Ga", 0.6667, 0.3333, 0.4863], ["Ga", 0.8333, 0.6667, 0.4863], ["Ga", 0.8333, 0.1667, 0.4863], ["N", 0.1667, 0.6667, 0.4727], ["N", 0.3333, 1.0, 0.4727], ["N", 0.1667, 0.1667, 0.4727], ["N", 0.3333, 0.5, 0.4727], ["N", 0.5, 0.8333, 0.4727], ["N", 0.5, 0.3333, 0.4727], ["N", 0.6667, 0.6667, 0.4727], ["N", 0.8333, 1.0, 0.4727], ["N", 0.6667, 0.1667, 0.4727], ["N", 0.8333, 0.5, 0.4727], ["N", 0.0, 0.8333, 0.4727], ["N", 1.0, 0.3333, 0.4727], ["Ga", 0.1667, 0.6667, 0.431], ["Ga", 0.3333, 1.0, 0.431], ["Ga", 0.1667, 0.1667, 0.431], ["Ga", 0.3333, 0.5, 0.431], ["Ga", 0.5, 0.8333, 0.431], ["Ga", 0.5, 0.3333, 0.431], ["Ga", 0.6667, 0.6667, 0.431], ["Ga", 0.8333, 1.0, 0.431], ["Ga", 0.6667, 0.1667, 0.431], ["Ga", 0.8333, 0.5, 0.431], ["Ga", 0.0, 0.8333, 0.431], ["Ga", 1.0, 0.3333, 0.431], ["N", 0.0, 0.5, 0.4174], ["N", 0.1667, 0.8333, 0.4174], ["N", 0.0, 0.0, 0.4174], ["N", 0.1667, 0.3333, 0.4174], ["N", 0.3333, 0.6667, 0.4174], ["N", 0.3333, 0.1667, 0.4174], ["N", 0.5, 0.5, 0.4174], ["N", 0.6667, 0.8333, 0.4174], ["N", 0.5, 0.0, 0.4174], ["N", 0.6667, 0.3333, 0.4174], ["N", 0.8333, 0.6667, 0.4174], ["N", 0.8333, 0.1667, 0.4174], ["Ga", 0.0, 0.5, 0.3758], ["Ga", 0.1667, 0.8333, 0.3758], ["Ga", 0.0, 0.0, 0.3758], ["Ga", 0.1667, 0.3333, 0.3758], ["Ga", 0.3333, 0.6667, 0.3758], ["Ga", 0.3333, 0.1667, 0.3758], ["Ga", 0.5, 0.5, 0.3758], ["Ga", 0.6667, 0.8333, 0.3758], ["Ga", 0.5, 0.0, 0.3758], ["Ga", 0.6667, 0.3333, 0.3758], ["Ga", 0.8333, 0.6667, 0.3758], ["Ga", 0.8333, 0.1667, 0.3758], ["N", 0.1667, 0.6667, 0.3622], ["N", 0.3333, 1.0, 0.3622], ["N", 0.1667, 0.1667, 0.3622], ["N", 0.3333, 0.5, 0.3622], ["N", 0.5, 0.8333, 0.3622], ["N", 0.5, 0.3333, 0.3622], ["N", 0.6667, 0.6667, 0.3622], ["N", 0.8333, 1.0, 0.3622], ["N", 0.6667, 0.1667, 0.3622], ["N", 0.8333, 0.5, 0.3622], ["N", 0.0, 0.8333, 0.3622], ["N", 1.0, 0.3333, 0.3622], ["H", 0.3333, 1.0, 0.3405], ["H", 0.1667, 0.1667, 0.3405], ["H", 0.3333, 0.5, 0.3405], ["H", 0.5, 0.8333, 0.3405], ["H", 0.6667, 0.6667, 0.3405], ["H", 0.6667, 0.1667, 0.3405], ["H", 0.8333, 0.5, 0.3405], ["H", 0.0, 0.8333, 0.3405], ["H", 1.0, 0.3333, 0.3405], ["Ga", 0.9981, 0.4962, 0.9987], ["Ga", 0.1644, 0.8319, 0.0022], ["Ga", 0.0, 0.9932, 0.9987], ["Ga", 0.1644, 0.33, 0.0008], ["Ga", 0.3341, 0.6656, 0.0022], ["Ga", 0.3387, 0.1696, 0.9984], ["Ga", 0.5022, 0.4944, 0.9994], ["Ga", 0.6592, 0.8257, 0.9998], ["Ga", 0.5002, 0.0001, 0.9985], ["Ga", 0.6651, 0.3346, 0.0009], ["Ga", 0.8375, 0.6681, 0.0012], ["Ga", 0.84, 0.1642, 0.003], ["N", 0.1651, 0.6635, 0.0134], ["N", 0.3347, 0.0007, 0.0128], ["N", 0.1666, 0.1626, 0.0121], ["N", 0.3344, 0.4964, 0.0128], ["N", 0.4993, 0.8352, 0.0142], ["N", 0.4994, 0.3305, 0.0152], ["N", 0.6663, 0.6635, 0.0131], ["N", 0.8311, 0.9909, 0.0128], ["N", 0.6701, 0.1663, 0.0125], ["N", 0.834, 0.4991, 0.0133], ["N", 0.9999, 0.8329, 0.0156], ["N", 0.0016, 0.3338, 0.015], ["Ga", 0.1659, 0.6659, 0.0553], ["Ga", 0.3341, 0.0009, 0.0548], ["Ga", 0.1669, 0.1655, 0.0545], ["Ga", 0.3339, 0.499, 0.055], ["Ga", 0.5004, 0.8345, 0.0554], ["Ga", 0.4996, 0.3329, 0.0557], ["Ga", 0.6665, 0.666, 0.0549], ["Ga", 0.8333, 0.9977, 0.055], ["Ga", 0.6666, 0.1665, 0.0549], ["Ga", 0.8338, 0.4999, 0.0551], ["Ga", 0.9998, 0.8337, 0.0561], ["Ga", 0.0007, 0.3343, 0.0559], ["N", 0.0, 0.5, 0.0689], ["N", 0.1667, 0.8333, 0.0689], ["N", 0.0, 0.0, 0.0689], ["N", 0.1667, 0.3333, 0.0689], ["N", 0.3333, 0.6667, 0.0689], ["N", 0.3333, 0.1667, 0.0689], ["N", 0.5, 0.5, 0.0689], ["N", 0.6667, 0.8333, 0.0689], ["N", 0.5, 0.0, 0.0689], ["N", 0.6667, 0.3333, 0.0689], ["N", 0.8333, 0.6667, 0.0689], ["N", 0.8333, 0.1667, 0.0689], ["Ga", 0.0, 0.5, 0.1105], ["Ga", 0.1667, 0.8333, 0.1105], ["Ga", 0.0, 0.0, 0.1105], ["Ga", 0.1667, 0.3333, 0.1105], ["Ga", 0.3333, 0.6667, 0.1105], ["Ga", 0.3333, 0.1667, 0.1105], ["Ga", 0.5, 0.5, 0.1105], ["Ga", 0.6667, 0.8333, 0.1105], ["Ga", 0.5, 0.0, 0.1105], ["Ga", 0.6667, 0.3333, 0.1105], ["Ga", 0.8333, 0.6667, 0.1105], ["Ga", 0.8333, 0.1667, 0.1105], ["N", 0.1667, 0.6667, 0.1241], ["N", 0.3333, 1.0, 0.1241], ["N", 0.1667, 0.1667, 0.1241], ["N", 0.3333, 0.5, 0.1241], ["N", 0.5, 0.8333, 0.1241], ["N", 0.5, 0.3333, 0.1241], ["N", 0.6667, 0.6667, 0.1241], ["N", 0.8333, 1.0, 0.1241], ["N", 0.6667, 0.1667, 0.1241], ["N", 0.8333, 0.5, 0.1241], ["N", 0.0, 0.8333, 0.1241], ["N", 1.0, 0.3333, 0.1241], ["Ga", 0.1667, 0.6667, 0.1657], ["Ga", 0.3333, 1.0, 0.1657], ["Ga", 0.1667, 0.1667, 0.1657], ["Ga", 0.3333, 0.5, 0.1657], ["Ga", 0.5, 0.8333, 0.1657], ["Ga", 0.5, 0.3333, 0.1657], ["Ga", 0.6667, 0.6667, 0.1657], ["Ga", 0.8333, 1.0, 0.1657], ["Ga", 0.6667, 0.1667, 0.1657], ["Ga", 0.8333, 0.5, 0.1657], ["Ga", 0.0, 0.8333, 0.1657], ["Ga", 1.0, 0.3333, 0.1657], ["N", 0.0, 0.5, 0.1793], ["N", 0.1667, 0.8333, 0.1793], ["N", 0.0, 0.0, 0.1793], ["N", 0.1667, 0.3333, 0.1793], ["N", 0.3333, 0.6667, 0.1793], ["N", 0.3333, 0.1667, 0.1793], ["N", 0.5, 0.5, 0.1793], ["N", 0.6667, 0.8333, 0.1793], ["N", 0.5, 0.0, 0.1793], ["N", 0.6667, 0.3333, 0.1793], ["N", 0.8333, 0.6667, 0.1793], ["N", 0.8333, 0.1667, 0.1793], ["Ga", 0.0, 0.5, 0.221], ["Ga", 0.1667, 0.8333, 0.221], ["Ga", 0.0, 0.0, 0.221], ["Ga", 0.1667, 0.3333, 0.221], ["Ga", 0.3333, 0.6667, 0.221], ["Ga", 0.3333, 0.1667, 0.221], ["Ga", 0.5, 0.5, 0.221], ["Ga", 0.6667, 0.8333, 0.221], ["Ga", 0.5, 0.0, 0.221], ["Ga", 0.6667, 0.3333, 0.221], ["Ga", 0.8333, 0.6667, 0.221], ["Ga", 0.8333, 0.1667, 0.221], ["N", 0.1667, 0.6667, 0.2346], ["N", 0.3333, 1.0, 0.2346], ["N", 0.1667, 0.1667, 0.2346], ["N", 0.3333, 0.5, 0.2346], ["N", 0.5, 0.8333, 0.2346], ["N", 0.5, 0.3333, 0.2346], ["N", 0.6667, 0.6667, 0.2346], ["N", 0.8333, 1.0, 0.2346], ["N", 0.6667, 0.1667, 0.2346], ["N", 0.8333, 0.5, 0.2346], ["N", 0.0, 0.8333, 0.2346], ["N", 1.0, 0.3333, 0.2346], ["H", 0.3333, 1.0, 0.2563], ["H", 0.1667, 0.1667, 0.2563], ["H", 0.3333, 0.5, 0.2563], ["H", 0.5, 0.8333, 0.2563], ["H", 0.6667, 0.6667, 0.2563], ["H", 0.6667, 0.1667, 0.2563], ["H", 0.8333, 0.5, 0.2563], ["H", 0.0, 0.8333, 0.2563], ["H", 1.0, 0.3333, 0.2563], ["O", 0.2113, 0.7458, 0.8049], ["O", 0.0005, 0.9576, 0.9591], ["O", 0.853, 0.7903, 0.8195], ["O", 0.7773, 0.7101, 0.7567], ["La", 0.2791, 0.0689, 0.802], ["O", 0.2171, 0.0753, 0.8932], ["La", 0.8699, 0.3601, 0.7228], ["B", 0.311, 0.7872, 0.6999], ["O", 0.6369, 0.5031, 0.6764], ["O", 0.1305, 0.3147, 0.9615], ["O", 0.022, 0.5202, 0.7589], ["O", 0.6676, 0.8437, 0.6356], ["O", 0.0111, 0.8171, 0.9211], ["O", 0.882, 0.0007, 0.7957], ["La", 0.6803, 0.7627, 0.8524], ["O", 0.5233, 0.3464, 0.9199], ["B", 0.405, 0.8324, 0.6476], ["La", 0.1874, 0.4908, 0.6649], ["O", 0.8329, 0.2009, 0.6354], ["O", 0.2767, 0.084, 0.7468], ["O", 0.7685, 0.8141, 0.8978], ["O", 0.2249, 0.5018, 0.7694], ["O", 0.6267, 0.9717, 0.7511], ["B", 0.0258, 0.7062, 0.9084], ["La", 0.7885, 0.4478, 0.8547], ["O", 0.7177, 0.4573, 0.8037], ["O", 0.1578, 0.7249, 0.9084], ["La", 0.7024, 0.193, 0.936], ["B", 0.2273, 0.9974, 0.7229], ["La", 0.9469, 0.9553, 0.7393], ["O", 0.4798, 0.9913, 0.7965], ["O", 0.8467, 0.5389, 0.6993], ["O", 0.1457, 0.8378, 0.638], ["La", 0.1863, 0.1456, 0.6621], ["O", 0.711, 0.3258, 0.636], ["O", 0.0344, 0.9106, 0.7868], ["La", 0.5147, 0.1339, 0.6673], ["O", 0.9083, 0.5926, 0.8987], ["O", 0.9957, 0.0265, 0.6342], ["B", 0.6086, 0.3934, 0.7852], ["La", 0.11, 0.2854, 0.8262], ["O", 0.646, 0.5428, 0.8706], ["O", 0.5245, 0.6315, 0.756], ["O", 0.4075, 0.8558, 0.6768], ["O", 0.6075, 0.7887, 0.9612], ["O", 0.5389, 0.233, 0.8584], ["O", 0.6422, 0.3337, 0.9615], ["O", 0.8653, 0.2377, 0.839], ["B", 0.4424, 0.687, 0.899], ["O", 0.3083, 0.0518, 0.6981], ["O", 0.3509, 0.6754, 0.9626], ["O", 0.3742, 0.1677, 0.6358], ["O", 0.3399, 0.7016, 0.6357], ["La", 0.9389, 0.656, 0.7847], ["O", 0.5069, 0.0623, 0.8946], ["B", 0.9999, 0.2432, 0.9495], ["O", 0.2534, 0.9631, 0.8517], ["La", 0.325, 0.362, 0.7535], ["La", 0.1578, 0.5226, 0.9283], ["O", 0.5042, 0.0118, 0.959], ["O", 0.002, 0.2885, 0.692], ["La", 0.4173, 0.3637, 0.8782], ["La", 0.4039, 0.7563, 0.77], ["O", 0.1844, 0.6752, 0.6927], ["O", 0.1364, 0.8395, 0.9636], ["O", 0.9202, 0.0804, 0.8623], ["B", 0.3464, 0.5883, 0.8315], ["O", 0.222, 0.2375, 0.7913], ["La", 0.3131, 0.9738, 0.9286], ["O", 0.6376, 0.3219, 0.7037], ["O", 0.0633, 0.2118, 0.7349], ["O", 0.3804, 0.2016, 0.9595], ["O", 0.7234, 0.2712, 0.8895], ["O", 0.9906, 0.2489, 0.9205], ["O", 0.9996, 0.3291, 0.7868], ["O", 0.4991, 0.2598, 0.7857], ["O", 0.9659, 0.4527, 0.6368], ["O", 0.2068, 0.5659, 0.835], ["O", 0.7476, 0.9284, 0.7142], ["B", 0.9206, 0.9037, 0.802], ["O", 0.998, 0.4779, 0.96], ["B", 0.8223, 0.1079, 0.8509], ["La", 0.97, 0.0144, 0.9073], ["O", 0.687, 0.0015, 0.8447], ["B", 0.0975, 0.2768, 0.7095], ["B", 0.8379, 0.3282, 0.6373], ["O", 0.386, 0.5475, 0.9046], ["B", 0.2321, 0.0622, 0.8643], ["O", 0.0017, 0.5811, 0.8281], ["B", 0.6385, 0.6155, 0.7581], ["B", 0.0817, 0.4495, 0.772], ["B", 0.0051, 0.8277, 0.9535], ["B", 0.7072, 0.4577, 0.6933], ["O", 0.4485, 0.7074, 0.8187], ["O", 0.6635, 0.0866, 0.7059], ["O", 0.5196, 0.466, 0.9612], ["La", 0.0128, 0.7615, 0.676], ["O", 0.5356, 0.514, 0.6346], ["O", 0.7303, 0.2589, 0.7589], ["La", 0.4361, 0.9098, 0.8452], ["O", 0.1892, 0.3359, 0.6354], ["O", 0.9899, 0.9664, 0.6889], ["La", 0.7516, 0.125, 0.7935], ["La", 0.7089, 0.6079, 0.9235], ["B", 0.5857, 0.1879, 0.8807], ["B", 0.6566, 0.555, 0.6486], ["O", 0.598, 0.47, 0.7617], ["O", 0.4773, 0.9565, 0.633], ["B", 0.6766, 0.991, 0.7235], ["O", 0.3555, 0.4747, 0.8391], ["O", 0.3587, 0.8394, 0.7262], ["La", 0.5118, 0.1143, 0.7435], ["O", 0.2354, 0.3438, 0.6999], ["O", 0.4716, 0.781, 0.9213], ["O", 0.7923, 0.6374, 0.6382], ["O", 0.4654, 0.7419, 0.8726], ["O", 0.2328, 0.1644, 0.8469], ["B", 0.1405, 0.6349, 0.8226], ["La", 0.8108, 0.9983, 0.665], ["B", 0.506, 0.3337, 0.9506], ["O", 0.1068, 0.8721, 0.7244], ["O", 0.8759, 0.7025, 0.9625], ["O", 0.8737, 0.1619, 0.9636], ["B", 0.4808, 0.7507, 0.9497]]}, "structure_after_r2scan": {"lattice_angstrom": [[9.567, 5.524, 0.0], [-9.567, 5.524, 0.0], [0.0, 0.0, 47.018]], "sites_fractional": [["Ga", 0.9993, 0.4998, 0.5958], ["Ga", 0.1633, 0.835, 0.5997], ["Ga", 0.0004, 0.0034, 0.5967], ["Ga", 0.1709, 0.3344, 0.5968], ["Ga", 0.3383, 0.6732, 0.5959], ["Ga", 0.3396, 0.1669, 0.5973], ["Ga", 0.506, 0.5052, 0.5965], ["Ga", 0.6676, 0.834, 0.5977], ["Ga", 0.498, 0.9951, 0.594], ["Ga", 0.6676, 0.3347, 0.5961], ["Ga", 0.8298, 0.6685, 0.5981], ["Ga", 0.8341, 0.1668, 0.5951], ["N", 0.1662, 0.6676, 0.5844], ["N", 0.3309, 0.9971, 0.5831], ["N", 0.1729, 0.1687, 0.5833], ["N", 0.3375, 0.5047, 0.5838], ["N", 0.5026, 0.8327, 0.5816], ["N", 0.5032, 0.3354, 0.5832], ["N", 0.6695, 0.6708, 0.5823], ["N", 0.8335, 0.0023, 0.5826], ["N", 0.6651, 0.1661, 0.5828], ["N", 0.834, 0.5027, 0.5835], ["N", 0.9973, 0.8333, 0.5841], ["N", 0.0027, 0.3343, 0.5828], ["Ga", 0.1667, 0.6676, 0.5421], ["Ga", 0.3319, 0.9993, 0.5417], ["Ga", 0.1676, 0.1668, 0.5419], ["Ga", 0.3342, 0.5008, 0.5419], ["Ga", 0.501, 0.8329, 0.5408], ["Ga", 0.5002, 0.3334, 0.5416], ["Ga", 0.6676, 0.6678, 0.5415], ["Ga", 0.8331, 0.9997, 0.5415], ["Ga", 0.6664, 0.1667, 0.5412], ["Ga", 0.8333, 0.5012, 0.5417], ["Ga", 0.9994, 0.833, 0.5424], ["Ga", 0.0008, 0.3335, 0.5413], ["N", 0.0, 0.5, 0.5279], ["N", 0.1667, 0.8333, 0.5279], ["N", 0.0, 0.0, 0.5279], ["N", 0.1667, 0.3333, 0.5279], ["N", 0.3333, 0.6667, 0.5279], ["N", 0.3333, 0.1667, 0.5279], ["N", 0.5, 0.5, 0.5279], ["N", 0.6667, 0.8333, 0.5279], ["N", 0.5, 0.0, 0.5279], ["N", 0.6667, 0.3333, 0.5279], ["N", 0.8333, 0.6667, 0.5279], ["N", 0.8333, 0.1667, 0.5279], ["Ga", 0.0, 0.5, 0.4863], ["Ga", 0.1667, 0.8333, 0.4863], ["Ga", 0.0, 0.0, 0.4863], ["Ga", 0.1667, 0.3333, 0.4863], ["Ga", 0.3333, 0.6667, 0.4863], ["Ga", 0.3333, 0.1667, 0.4863], ["Ga", 0.5, 0.5, 0.4863], ["Ga", 0.6667, 0.8333, 0.4863], ["Ga", 0.5, 0.0, 0.4863], ["Ga", 0.6667, 0.3333, 0.4863], ["Ga", 0.8333, 0.6667, 0.4863], ["Ga", 0.8333, 0.1667, 0.4863], ["N", 0.1667, 0.6667, 0.4727], ["N", 0.3333, 1.0, 0.4727], ["N", 0.1667, 0.1667, 0.4727], ["N", 0.3333, 0.5, 0.4727], ["N", 0.5, 0.8333, 0.4727], ["N", 0.5, 0.3333, 0.4727], ["N", 0.6667, 0.6667, 0.4727], ["N", 0.8333, 1.0, 0.4727], ["N", 0.6667, 0.1667, 0.4727], ["N", 0.8333, 0.5, 0.4727], ["N", 0.0, 0.8333, 0.4727], ["N", 1.0, 0.3333, 0.4727], ["Ga", 0.1667, 0.6667, 0.431], ["Ga", 0.3333, 1.0, 0.431], ["Ga", 0.1667, 0.1667, 0.431], ["Ga", 0.3333, 0.5, 0.431], ["Ga", 0.5, 0.8333, 0.431], ["Ga", 0.5, 0.3333, 0.431], ["Ga", 0.6667, 0.6667, 0.431], ["Ga", 0.8333, 1.0, 0.431], ["Ga", 0.6667, 0.1667, 0.431], ["Ga", 0.8333, 0.5, 0.431], ["Ga", 0.0, 0.8333, 0.431], ["Ga", 1.0, 0.3333, 0.431], ["N", 0.0, 0.5, 0.4174], ["N", 0.1667, 0.8333, 0.4174], ["N", 0.0, 0.0, 0.4174], ["N", 0.1667, 0.3333, 0.4174], ["N", 0.3333, 0.6667, 0.4174], ["N", 0.3333, 0.1667, 0.4174], ["N", 0.5, 0.5, 0.4174], ["N", 0.6667, 0.8333, 0.4174], ["N", 0.5, 0.0, 0.4174], ["N", 0.6667, 0.3333, 0.4174], ["N", 0.8333, 0.6667, 0.4174], ["N", 0.8333, 0.1667, 0.4174], ["Ga", 0.0, 0.5, 0.3758], ["Ga", 0.1667, 0.8333, 0.3758], ["Ga", 0.0, 0.0, 0.3758], ["Ga", 0.1667, 0.3333, 0.3758], ["Ga", 0.3333, 0.6667, 0.3758], ["Ga", 0.3333, 0.1667, 0.3758], ["Ga", 0.5, 0.5, 0.3758], ["Ga", 0.6667, 0.8333, 0.3758], ["Ga", 0.5, 0.0, 0.3758], ["Ga", 0.6667, 0.3333, 0.3758], ["Ga", 0.8333, 0.6667, 0.3758], ["Ga", 0.8333, 0.1667, 0.3758], ["N", 0.1667, 0.6667, 0.3622], ["N", 0.3333, 1.0, 0.3622], ["N", 0.1667, 0.1667, 0.3622], ["N", 0.3333, 0.5, 0.3622], ["N", 0.5, 0.8333, 0.3622], ["N", 0.5, 0.3333, 0.3622], ["N", 0.6667, 0.6667, 0.3622], ["N", 0.8333, 1.0, 0.3622], ["N", 0.6667, 0.1667, 0.3622], ["N", 0.8333, 0.5, 0.3622], ["N", 0.0, 0.8333, 0.3622], ["N", 1.0, 0.3333, 0.3622], ["H", 0.3333, 1.0, 0.3405], ["H", 0.1667, 0.1667, 0.3405], ["H", 0.3333, 0.5, 0.3405], ["H", 0.5, 0.8333, 0.3405], ["H", 0.6667, 0.6667, 0.3405], ["H", 0.6667, 0.1667, 0.3405], ["H", 0.8333, 0.5, 0.3405], ["H", 0.0, 0.8333, 0.3405], ["H", 1.0, 0.3333, 0.3405], ["Ga", 0.9965, 0.497, 0.9988], ["Ga", 0.1636, 0.8331, 0.002], ["Ga", 0.9993, 0.9947, 0.9988], ["Ga", 0.1629, 0.3311, 0.0004], ["Ga", 0.3334, 0.667, 0.002], ["Ga", 0.3376, 0.1713, 0.9985], ["Ga", 0.5011, 0.4959, 0.9994], ["Ga", 0.658, 0.8266, 0.9996], ["Ga", 0.4992, 0.0019, 0.998], ["Ga", 0.6639, 0.3361, 0.0004], ["Ga", 0.8369, 0.6698, 0.001], ["Ga", 0.8381, 0.1654, 0.0028], ["N", 0.1646, 0.6647, 0.0134], ["N", 0.3339, 0.0021, 0.0128], ["N", 0.1657, 0.1643, 0.0122], ["N", 0.3332, 0.4974, 0.0128], ["N", 0.4986, 0.8367, 0.0141], ["N", 0.4988, 0.3319, 0.0152], ["N", 0.6658, 0.6647, 0.0132], ["N", 0.8303, 0.9923, 0.0127], ["N", 0.6689, 0.1679, 0.0125], ["N", 0.8328, 0.5004, 0.0134], ["N", 0.9996, 0.8343, 0.0157], ["N", 0.0005, 0.3344, 0.015], ["Ga", 0.1658, 0.666, 0.0551], ["Ga", 0.3341, 0.0011, 0.0546], ["Ga", 0.1668, 0.1659, 0.0544], ["Ga", 0.3336, 0.4991, 0.0549], ["Ga", 0.5003, 0.8348, 0.0553], ["Ga", 0.4996, 0.3331, 0.0556], ["Ga", 0.6665, 0.6662, 0.0549], ["Ga", 0.8331, 0.9979, 0.0549], ["Ga", 0.6662, 0.1667, 0.0547], ["Ga", 0.8335, 0.5001, 0.0549], ["Ga", 0.9998, 0.8338, 0.0561], ["Ga", 0.0006, 0.3344, 0.0558], ["N", 0.0, 0.5, 0.0689], ["N", 0.1667, 0.8333, 0.0689], ["N", 0.0, 0.0, 0.0689], ["N", 0.1667, 0.3333, 0.0689], ["N", 0.3333, 0.6667, 0.0689], ["N", 0.3333, 0.1667, 0.0689], ["N", 0.5, 0.5, 0.0689], ["N", 0.6667, 0.8333, 0.0689], ["N", 0.5, 0.0, 0.0689], ["N", 0.6667, 0.3333, 0.0689], ["N", 0.8333, 0.6667, 0.0689], ["N", 0.8333, 0.1667, 0.0689], ["Ga", 0.0, 0.5, 0.1105], ["Ga", 0.1667, 0.8333, 0.1105], ["Ga", 0.0, 0.0, 0.1105], ["Ga", 0.1667, 0.3333, 0.1105], ["Ga", 0.3333, 0.6667, 0.1105], ["Ga", 0.3333, 0.1667, 0.1105], ["Ga", 0.5, 0.5, 0.1105], ["Ga", 0.6667, 0.8333, 0.1105], ["Ga", 0.5, 0.0, 0.1105], ["Ga", 0.6667, 0.3333, 0.1105], ["Ga", 0.8333, 0.6667, 0.1105], ["Ga", 0.8333, 0.1667, 0.1105], ["N", 0.1667, 0.6667, 0.1241], ["N", 0.3333, 1.0, 0.1241], ["N", 0.1667, 0.1667, 0.1241], ["N", 0.3333, 0.5, 0.1241], ["N", 0.5, 0.8333, 0.1241], ["N", 0.5, 0.3333, 0.1241], ["N", 0.6667, 0.6667, 0.1241], ["N", 0.8333, 1.0, 0.1241], ["N", 0.6667, 0.1667, 0.1241], ["N", 0.8333, 0.5, 0.1241], ["N", 0.0, 0.8333, 0.1241], ["N", 1.0, 0.3333, 0.1241], ["Ga", 0.1667, 0.6667, 0.1657], ["Ga", 0.3333, 1.0, 0.1657], ["Ga", 0.1667, 0.1667, 0.1657], ["Ga", 0.3333, 0.5, 0.1657], ["Ga", 0.5, 0.8333, 0.1657], ["Ga", 0.5, 0.3333, 0.1657], ["Ga", 0.6667, 0.6667, 0.1657], ["Ga", 0.8333, 1.0, 0.1657], ["Ga", 0.6667, 0.1667, 0.1657], ["Ga", 0.8333, 0.5, 0.1657], ["Ga", 0.0, 0.8333, 0.1657], ["Ga", 1.0, 0.3333, 0.1657], ["N", 0.0, 0.5, 0.1793], ["N", 0.1667, 0.8333, 0.1793], ["N", 0.0, 0.0, 0.1793], ["N", 0.1667, 0.3333, 0.1793], ["N", 0.3333, 0.6667, 0.1793], ["N", 0.3333, 0.1667, 0.1793], ["N", 0.5, 0.5, 0.1793], ["N", 0.6667, 0.8333, 0.1793], ["N", 0.5, 0.0, 0.1793], ["N", 0.6667, 0.3333, 0.1793], ["N", 0.8333, 0.6667, 0.1793], ["N", 0.8333, 0.1667, 0.1793], ["Ga", 0.0, 0.5, 0.221], ["Ga", 0.1667, 0.8333, 0.221], ["Ga", 0.0, 0.0, 0.221], ["Ga", 0.1667, 0.3333, 0.221], ["Ga", 0.3333, 0.6667, 0.221], ["Ga", 0.3333, 0.1667, 0.221], ["Ga", 0.5, 0.5, 0.221], ["Ga", 0.6667, 0.8333, 0.221], ["Ga", 0.5, 0.0, 0.221], ["Ga", 0.6667, 0.3333, 0.221], ["Ga", 0.8333, 0.6667, 0.221], ["Ga", 0.8333, 0.1667, 0.221], ["N", 0.1667, 0.6667, 0.2346], ["N", 0.3333, 1.0, 0.2346], ["N", 0.1667, 0.1667, 0.2346], ["N", 0.3333, 0.5, 0.2346], ["N", 0.5, 0.8333, 0.2346], ["N", 0.5, 0.3333, 0.2346], ["N", 0.6667, 0.6667, 0.2346], ["N", 0.8333, 1.0, 0.2346], ["N", 0.6667, 0.1667, 0.2346], ["N", 0.8333, 0.5, 0.2346], ["N", 0.0, 0.8333, 0.2346], ["N", 1.0, 0.3333, 0.2346], ["H", 0.3333, 1.0, 0.2563], ["H", 0.1667, 0.1667, 0.2563], ["H", 0.3333, 0.5, 0.2563], ["H", 0.5, 0.8333, 0.2563], ["H", 0.6667, 0.6667, 0.2563], ["H", 0.6667, 0.1667, 0.2563], ["H", 0.8333, 0.5, 0.2563], ["H", 0.0, 0.8333, 0.2563], ["H", 1.0, 0.3333, 0.2563], ["O", 0.204, 0.7546, 0.8046], ["O", 0.0007, 0.961, 0.9594], ["O", 0.8474, 0.7985, 0.8202], ["O", 0.7737, 0.7271, 0.7567], ["La", 0.2725, 0.0797, 0.802], ["O", 0.2111, 0.0851, 0.8931], ["La", 0.8606, 0.3609, 0.7232], ["B", 0.3145, 0.799, 0.7], ["O", 0.6475, 0.5303, 0.6776], ["O", 0.1253, 0.3171, 0.9614], ["O", 0.0162, 0.5283, 0.7581], ["O", 0.6692, 0.8456, 0.6357], ["O", 0.011, 0.8233, 0.9212], ["O", 0.8804, 0.0135, 0.7977], ["La", 0.6859, 0.7857, 0.8543], ["O", 0.5163, 0.3497, 0.9198], ["B", 0.4106, 0.8388, 0.6479], ["La", 0.178, 0.5009, 0.665], ["O", 0.8299, 0.2013, 0.6352], ["O", 0.2684, 0.0982, 0.7453], ["O", 0.7667, 0.8206, 0.9002], ["O", 0.2177, 0.5082, 0.7697], ["O", 0.6278, 0.9822, 0.752], ["B", 0.0265, 0.7142, 0.908], ["La", 0.7821, 0.4592, 0.8543], ["O", 0.7092, 0.4661, 0.8034], ["O", 0.1589, 0.7343, 0.9076], ["La", 0.6984, 0.1964, 0.9349], ["B", 0.2191, 0.0047, 0.7225], ["La", 0.9452, 0.971, 0.7403], ["O", 0.4688, 0.002, 0.7954], ["O", 0.8525, 0.5449, 0.6982], ["O", 0.1445, 0.8316, 0.638], ["La", 0.1872, 0.1614, 0.663], ["O", 0.708, 0.3263, 0.6361], ["O", 0.0284, 0.9191, 0.7874], ["La", 0.5101, 0.1374, 0.6678], ["O", 0.9093, 0.5998, 0.8983], ["O", 0.9986, 0.0311, 0.6346], ["B", 0.6031, 0.4063, 0.7841], ["La", 0.1032, 0.2939, 0.825], ["O", 0.6425, 0.5556, 0.8714], ["O", 0.519, 0.6402, 0.7556], ["O", 0.413, 0.8641, 0.6771], ["O", 0.6044, 0.7877, 0.9613], ["O", 0.5331, 0.2443, 0.8582], ["O", 0.6386, 0.3359, 0.9612], ["O", 0.8634, 0.2429, 0.8402], ["B", 0.4339, 0.6908, 0.8986], ["O", 0.2984, 0.0522, 0.6974], ["O", 0.3481, 0.6765, 0.9624], ["O", 0.3688, 0.1692, 0.6362], ["O", 0.3451, 0.7077, 0.6362], ["La", 0.9317, 0.6652, 0.7839], ["O", 0.5, 0.0703, 0.894], ["B", 0.9942, 0.2501, 0.9496], ["O", 0.2463, 0.9738, 0.8514], ["La", 0.3226, 0.3718, 0.7533], ["La", 0.1523, 0.5292, 0.9281], ["O", 0.5014, 0.015, 0.9587], ["O", 0.9946, 0.2955, 0.691], ["La", 0.4136, 0.3744, 0.8776], ["La", 0.3988, 0.7625, 0.77], ["O", 0.1874, 0.6893, 0.6926], ["O", 0.1358, 0.8417, 0.9635], ["O", 0.8933, 0.0682, 0.8644], ["B", 0.3377, 0.5957, 0.8314], ["O", 0.2107, 0.2434, 0.7904], ["La", 0.31, 0.985, 0.9284], ["O", 0.6362, 0.3338, 0.7018], ["O", 0.05, 0.2252, 0.7352], ["O", 0.3767, 0.2043, 0.9596], ["O", 0.717, 0.2789, 0.889], ["O", 0.9831, 0.2576, 0.9206], ["O", 0.99, 0.3391, 0.7869], ["O", 0.4869, 0.2759, 0.7843], ["O", 0.9624, 0.4529, 0.6362], ["O", 0.1989, 0.5758, 0.8351], ["O", 0.744, 0.938, 0.7143], ["B", 0.9159, 0.913, 0.803], ["O", 0.9922, 0.4792, 0.9603], ["B", 0.8096, 0.1109, 0.8515], ["La", 0.9662, 0.021, 0.9086], ["O", 0.6726, 0.0126, 0.8439], ["B", 0.0885, 0.2873, 0.7095], ["B", 0.8347, 0.3286, 0.6371], ["O", 0.3698, 0.5496, 0.9036], ["B", 0.2242, 0.0719, 0.8642], ["O", 0.9933, 0.5896, 0.8273], ["B", 0.6359, 0.6288, 0.7574], ["B", 0.0747, 0.458, 0.7718], ["B", 0.0047, 0.8309, 0.9535], ["B", 0.7117, 0.4712, 0.6925], ["O", 0.4397, 0.7139, 0.8184], ["O", 0.6596, 0.0971, 0.7069], ["O", 0.5168, 0.4691, 0.9613], ["La", 0.0157, 0.7741, 0.6768], ["O", 0.5416, 0.514, 0.6344], ["O", 0.7191, 0.2679, 0.7599], ["La", 0.422, 0.911, 0.8444], ["O", 0.1903, 0.3491, 0.6355], ["O", 0.9937, 0.9847, 0.6898], ["La", 0.7456, 0.1349, 0.7943], ["La", 0.7082, 0.6118, 0.9238], ["B", 0.579, 0.1965, 0.8802], ["B", 0.6632, 0.5667, 0.6487], ["O", 0.601, 0.4849, 0.7603], ["O", 0.4831, 0.9632, 0.6332], ["B", 0.6741, 0.001, 0.7241], ["O", 0.3447, 0.481, 0.839], ["O", 0.3591, 0.8519, 0.7263], ["La", 0.503, 0.1199, 0.7446], ["O", 0.228, 0.3546, 0.7007], ["O", 0.4717, 0.7835, 0.9213], ["O", 0.7983, 0.6472, 0.6379], ["O", 0.4595, 0.749, 0.8724], ["O", 0.222, 0.1736, 0.847], ["B", 0.1325, 0.6434, 0.8222], ["La", 0.8099, 0.0023, 0.6654], ["B", 0.5021, 0.337, 0.9503], ["O", 0.1, 0.8788, 0.7254], ["O", 0.8755, 0.706, 0.9625], ["O", 0.868, 0.1655, 0.9634], ["B", 0.4784, 0.7516, 0.9496]]}, "definitions": "The barrier for holes is the channel's valence edge less the insulator's, and that for electrons is the insulator's conduction edge less the channel's. By our own rule, the glass's valence edge passes over one filled level for every 20 anions, which in oxides usually puts it 0.2 to 0.7 eV under the highest, and with nitrogen can put it further. Its conduction edge passes over up to as many empty levels that are spread over fewer than ten atoms.", "run_times": ["r²SCAN and HSE06 on the channel's crystal (4 atoms): 11 s on 16 vCPUs (Intel Xeon).", "melt, quench and vibrations of the glass with PET-MAD, 6 runs (105 atoms): 2,543 to 3,599 s each on 4 vCPUs (AMD EPYC).", "r²SCAN relaxation of the glass in the DFT code, 6 runs (105 atoms): 509 to 1,582 s each on 16 vCPUs (AMD EPYC, Intel Xeon).", "levels of the glass in the DFT code, once with HSE06 and twice with dielectric-dependent PBE0, 6 runs (105 atoms): 310 to 677 s each on 16 vCPUs (AMD EPYC, Intel Xeon).", "melt and quench of the insulator on the channel with PET-MAD, 10 runs (292 atoms): 1,561 to 2,858 s each on 16 vCPUs (AMD EPYC).", "r²SCAN relaxation of the stack in the DFT code, 10 runs (382 atoms): 406 to 1,367 s each on 16 vCPUs (AMD EPYC, Intel Xeon)."]}